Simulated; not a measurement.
{"formula": "BaS3", "space_group": "Aea2", "property": "band gap under pressure", "method": {"name": "r²SCAN+rVV10, from cells of slightly less and more volume with the shape and atoms relaxed, at 0 K", "program": "dft", "known_error": "In our tests of r²SCAN on nine mostly stiff crystals without moments, the gap's dE/d ln V was on average 1.0 eV from the measured one and its dE/dP 7 meV per GPa, though a soft crystal's error per GPa can be many times that."}, "notes": ["The remaining notes are on the crystal's structure and ground state.", "The gap in r²SCAN+rVV10 is typically 20 to 30% too narrow, by our tests."], "caution": "Some of these results are doubtful; see the notes after them.", "values": {"gap_slope_with_pressure_meV_per_GPa": -27.8, "gap_slope_with_log_volume_eV": 0.86, "least_direct_gap_slope_with_log_volume_eV": 0.86, "hydrostatic_bulk_modulus_GPa": 30.8}, "structure": {"cell": {"a": 6.95, "b": 8.625, "c": 7.421}, "sites": [["Ba", "4a", 0, 0, 0], ["S", "4a", 0, 0, 0.4691], ["S", "8b", 0.1279, 0.1644, 0.6352]], "relaxed_in": "r²SCAN+rVV10", "starting_structure": "a calculated one from the Alexandria database"}, "ground_state": {"method": "r²SCAN+rVV10", "program": "dft", "energy_above_hull_meV_per_atom": 54, "band_gap_eV": 1.33, "magnetic_order": "none"}, "notes_on_the_results": {"notes": ["With 2% less and more volume (steps of 0.02 in ln V), and the shape and atoms relaxed, the pressure changes by +0.65 and −0.59 GPa, which is a bulk modulus of 30.8 GPa. Each 1% of volume changes a by 0.45%, b by 0.09% and c by 0.46%.", "The r²SCAN+rVV10 gap changes by −17 meV when squeezed and by +17 meV when stretched, so dE/d ln V is 0.86 eV and dE/dP is −27.8 meV per GPa.", "The gap stays direct, so the least direct gap has nearly the same slope.", "A slope of under 1 eV in the volume is within the method's error, so even its sign is unsure.", "The remaining notes are on the crystal's structure and ground state.", "The crystal lies 54 meV per atom above another structure of this formula, one from the Materials Project in space group P-42_1m."]}, "run_times": {"this_property": ["r²SCAN+rVV10 relaxation in a fixed cell, 8 runs (8 atoms, 192 k-points): from 5 s (3 steps) to 20 s (4 steps) on 16 vCPUs, summing to 1.8 min.", "r²SCAN+rVV10 single point with band energies, 3 runs (8 atoms, bands at 34 k-points): from 14 s to 23 s (both of those: 36 k-points) on 4 vCPUs (Intel Xeon), summing to 59 s.", "Together these used 32 vCPU-minutes."]}}